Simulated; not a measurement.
{"formula": "Ti5Mo2Rh", "space_group": "Pbam", "property": "electric field gradients and quadrupole couplings", "method": {"name": "r²SCAN", "program": "dft", "known_error": "In our tests on 74 crystals, none a known magnet or with a U, 83 quadrupole couplings lay typically 10% from the measured ones, but small ones can be far off, and in four salts with nearly degenerate d orbitals Fe's Mössbauer splittings were mostly 1.6 to 3 times too large."}, "notes": ["The gradients are for atoms at rest. Vzz is the tensor's principal value of largest size. A coupling is the size of eQVzz/h, for the isotope's tabulated quadrupole moment Q (Stone, IAEA, INDC(NDS)-0833, 2021). A site's number counts its element's sites in the structure's order.", "The gradients are those of the magnetic state, whose order, uneven filling of the orbitals or slight distortion can give a site a gradient or an asymmetry that the structure's symmetry forbids. Where it makes a site's atoms differ, the largest is given. An NQR line leaves out the hyperfine field of that order, which would split it.", "The remaining notes are on the crystal's structure and ground state.", "r²SCAN can give a metal moments that are too large, or that the real one lacks, and can choose the wrong order."], "caution": "Some of these results are doubtful; see the notes after them.", "values": {"sites": {"Ti1": {"Vzz_1e21_V_per_m2": 2.14, "asymmetry": 0.11, "Vzz_axis": "at 50° to its shortest bond (to Rh)", "isotope": "49Ti", "quadrupole_coupling_size_MHz": 12.8, "highest_NQR_line_MHz": 2.73}, "Ti2": {"Vzz_1e21_V_per_m2": 2.65, "asymmetry": 0.59, "Vzz_axis": "at 35° to its shortest bond (to Rh)", "isotope": "49Ti", "quadrupole_coupling_size_MHz": 15.8, "highest_NQR_line_MHz": 3.27}, "Ti3": {"Vzz_1e21_V_per_m2": 0.57, "asymmetry": 0.82, "Vzz_axis": "towards a neighbouring Mo", "isotope": "49Ti", "quadrupole_coupling_size_MHz": 3.42, "highest_NQR_line_MHz": 0.679}, "Mo": {"Vzz_1e21_V_per_m2": 3.48, "asymmetry": 0.94, "isotope": "95Mo", "quadrupole_coupling_size_MHz": 1.85, "highest_NQR_line_MHz": 0.494}, "Rh": {"Vzz_1e21_V_per_m2": -2.44, "asymmetry": 0.83}}}, "structure": {"cell": {"a": 5.347, "b": 10.569, "c": 4.493}, "sites": [["Ti", "2a", 0, 0, 0], ["Ti", "4g", 0.1315, 0.2614, 0], ["Ti", "4h", 0.167, 0.6111, 0.5], ["Mo", "4h", 0.1569, 0.8651, 0.5], ["Rh", "2c", 0, 0.5, 0]], "relaxed_in": "r²SCAN", "starting_structure": "a calculated one from the Alexandria database"}, "ground_state": {"method": "r²SCAN", "program": "dft", "energy_above_hull_meV_per_atom": 33, "magnetic_order": "ferromagnetic"}, "notes_on_the_results": {"notes": ["At Mo and Rh, a coarser mesh of k-points may change the gradient by up to a quarter, or by 0.04 × 10²¹ V/m² where it is small.", "Where the asymmetry is near 1, Vzz's sign and axis say little."]}, "run_times": {"this_property": ["r²SCAN single point with electric field gradients, 2 runs (16 atoms, spin-polarised): 35 s (360 k-points) and 66 s (720 k-points) on 16 vCPUs (AMD EPYC)."]}}